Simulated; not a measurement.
{"property": "binding energies and charge levels of a defect pair", "host": "bulk 2H-WS₂", "formula": "WS2", "space_group": "P6_3/mmc", "defect": "Nb on a site of W next to a vacancy of S", "symbol": "Nb_W–v_S", "method": "The defects' values and the gaps are calculated by DFT, and not measured. The main ones are the hybrid HSE06's, with r²SCAN's beside them where those were obtained. The program is the DFT code, a plane-wave PAW code, at 420 eV, with one mean-value k-point in each supercell. In every functional the cell is held at the measured lattice, and the host's sites and the distances between them are r²SCAN's. At each charge r²SCAN relaxed many starts in the small cell (sites, bonds made or broken, spins and random moves), and the best of those in the main cell. HSE06 then relaxed the best few at the charges that might be stable, with further starts where a carrier might settle on one atom. Charged cells have Kumagai and Oba's correction (Phys. Rev. B 89, 195205), by our own code, with the static permittivity. Band edges are the perfect crystal's in the same functional, a hybrid's from a coarse mesh plus r²SCAN's change to a fine one, and they aren't shifted to the measured gap. As a check of the size, r²SCAN's lowest structures were relaxed again in the large cell. There is no spin–orbit coupling, dispersion term or vibrational energy. Each run's spin is collinear and fixed. Open shells with no net spin were tried only on dangling bonds in a covalent crystal, or where some moments had turned over by themselves. Holes on separate anions were mostly tried only with parallel spins, so their net spin is undecided.", "known_error": "Against 60 measured levels of pairs, most of them in Si and none a deep one in an oxide, this method's HSE06 missed by 0.09 eV on average and by at most 0.42, so close levels or spins may be in the wrong order, and 14 of the 60 came out metastable or at or beyond a band's edge. Against 18 measured binding energies HSE06 missed by 0.21 eV on average and by at most 0.74, nearly always binding too strongly. Other functionals' values weren't checked against measurements. Levels in wide-gap oxides and nitrides are probably less sure, since they move with the share of exact exchange. The large cell moved about 95% of r²SCAN's levels and bindings by 0.09 eV or less, though it tends to move a layered host's further. Searching 61 defects again, with three times the random moves, found a lower state in HSE06 for 5 of them, by 0.2 to 0.5 eV, and at 7 of 183 stable charges.", "definitions": "The two parts are nearest neighbours of their kinds of site, and an interstitial lies beside its partner or on an atom beside it. A binding energy is the separate parts' energy less the pair's, so it's positive where they attract. At a fixed charge the parts share it in the cheapest way that their counted states allow, which may leave a hole (h⁺) or an electron (e⁻) to the crystal. At a given Fermi level each has its own stable charge, and electrons come and go at that level. A neutral defect is the lowest of its neutral state and its charged ones with their carriers given to the crystal, at the band's edge or self-trapped. Each charge has the lowest sites, shape and spin that were found for it, so a level may join states on unlike sites. Levels are thermodynamic. Stable charges, structures and unlabelled values are HSE06's. A level at or just beyond an edge is of a localised state, and may lie inside the real gap, above all where HSE06's is too narrow. Another functional's values are for the same charges, from its own valence band, and may lie outside its own gap. They're left out where no such state was obtained in it, or its lowest isn't counted. A state isn't counted if a carrier has over 30% of its weight spread on the far half of the atoms, so shallow, hydrogen-like levels are missing, and such a donor or acceptor shows as charged across the gap. Nor is one in which the host breaks down at an extreme charge, by joining its anions with more holes than the parts bring or by further atoms leaving their sites, though most that have a milder charge's shape do count, as do most pairs with v_O at +2. Such states weren't searched in full. A state's energy is its cell's less the perfect cell's, with its electrons exchanged at the valence band's top and no reservoir for its atoms. Its nearest atoms are in Å from its middle. An atom's moment is the spin in its share of the cell, which can be a neighbour's dangling bond's. A small v is a vacancy.", "notes_with_values_in_HSE06_unless_they_name_another_method": ["Some of these results are doubtful; see the notes after them."], "band_gap_eV": {"HSE06": 1.51, "r2SCAN": 1.09}, "binding_energies": {"at_fixed_charge": [{"reaction": "Nb_W(-1) + v_S(0) → Nb_W–v_S(-1)", "binding_eV": {"HSE06": 0.09, "r2SCAN": 0.07, "r2SCAN_in_the_large_cell": 0.06}}], "by_fermi_level_in_HSE06": [{"fermi_level": "the valence band's top", "reaction": "Nb_W(-1) + v_S(0) → Nb_W–v_S(-1)", "binding_eV": {"HSE06": 0.09}}, {"fermi_level": "mid-gap", "reaction": "Nb_W(-1) + v_S(0) → Nb_W–v_S(-1)", "binding_eV": {"HSE06": 0.09}}, {"fermi_level": "the conduction band's bottom", "reaction": "Nb_W(-1) + v_S(-1) → Nb_W–v_S(-1) + e⁻", "binding_eV": {"HSE06": -0.33}}], "between_neutral_defects_in_HSE06": {"binding_eV": {"HSE06": 0.09}, "with_their_carriers_in_the_crystal": ["Nb_W–v_S(-1)", "Nb_W(-1)"]}, "further_apart_in_r2SCAN": {"charge": -1, "about": "Some pairings beyond nearest neighbours, on the nearest pair's kinds of site, each relaxed once at its spin, with no search. A negative energy means that it's bound more strongly.", "pairings": [{"sites_apart_Å": 3.96, "energy_above_the_nearest_pair_eV": {"r2SCAN": 0.04}}, {"sites_apart_Å": 4.6, "energy_above_the_nearest_pair_eV": {"r2SCAN": 0.08}}, {"sites_apart_Å": 5.06, "energy_above_the_nearest_pair_eV": {"r2SCAN": 0.03}}, {"sites_apart_Å": 5.06, "energy_above_the_nearest_pair_eV": {"r2SCAN": 0.05}}, {"sites_apart_Å": 5.06, "energy_above_the_nearest_pair_eV": {"r2SCAN": 0.06}}]}}, "stable_charges_in_HSE06": [-1], "charge_transition_levels": [], "parts_alone": {"Nb_W": {"stable_charges_in_HSE06": [-1], "charge_transition_levels": []}, "v_S": {"stable_charges_in_HSE06": [0, -1], "charge_transition_levels": [{"transition": "(0/-1)", "above_valence_band_eV": {"HSE06": 1.09, "r2SCAN": 0.89, "r2SCAN_in_the_large_cell": 0.86}, "below_conduction_band_in_HSE06_eV": 0.42}]}}, "states": [{"method": "HSE06", "charge": -1, "stable_for_fermi_levels_eV": [0.0, 1.51], "net_spin_μB": 0, "structure": "One Nb lies on a 6-fold site of W, with 5 S at 2.41 to 2.43 Å and 2 W at 3.05 Å. A 3-fold site of S is empty, 2.37 Å from the Nb.", "energy_eV": {"HSE06": 6736.12}, "of_which_Kumagai_Oba_correction_eV": 0.262, "nearest_atoms": ["Nb 0.00 0.88 0.79", "W -1.51 -1.78 0.83", "W 1.51 -1.78 0.83", "S 0.00 -0.90 2.43", "S -1.58 1.87 2.34", "S 1.58 1.87 2.34", "S 1.58 1.82 -0.80", "S -1.58 1.82 -0.79", "S -3.06 -0.88 -0.76", "S 3.06 -0.88 -0.76", "S -1.53 -3.55 -0.77", "S 1.53 -3.55 -0.77", "W -3.14 0.93 0.78", "W 3.14 0.93 0.77", "W 1.58 3.67 0.75", "W -1.58 3.67 0.75"]}, {"method": "HSE06", "charge": -2, "stable_for_fermi_levels_eV": null, "net_spin_μB": 1, "structure": "One Nb lies on a 6-fold site of W, with 5 S at 2.41 to 2.44 Å and 2 W at 3.02 to 3.03 Å. A 3-fold site of S is empty, 2.32 Å from the Nb. Its largest moments, in μB, are 0.44 on W and 0.43 on W.", "energy_eV": {"HSE06": 6737.783}, "of_which_Kumagai_Oba_correction_eV": 0.82}, {"method": "HSE06", "charge": -3, "stable_for_fermi_levels_eV": null, "net_spin_μB": 0, "structure": "One Nb lies on a 6-fold site of W, with 5 S at 2.40 to 2.45 Å and 2 W at 2.99 Å. A 3-fold site of S is empty, 2.26 Å from the Nb.", "energy_eV": {"HSE06": 6740.009}, "of_which_Kumagai_Oba_correction_eV": 1.55}], "search": {"charges_tried": [-5, -4, -3, -2, -1, 0, 1], "r2SCAN_relaxations_in_the_small_cell": 238, "r2SCAN_relaxations_in_the_main_cell": 8, "HSE06_relaxations": 3}, "host_crystal": {"lattice": "measured (Schutte et al., Journal of Solid State Chemistry, 1987, doi:10.1016/0022-4596(87)90057-0), with the atoms relaxed in r²SCAN", "primitive_cell_Å": ["3.1530 0.0000 0.0000", "-1.5765 2.7306 0.0000", "0.0000 0.0000 12.3230"], "atoms_Å": ["W 0.0000 1.8204 3.0808", "W 1.5765 0.9102 9.2423", "S 0.0000 1.8204 7.6779", "S 1.5765 0.9102 4.6451", "S 1.5765 0.9102 1.5164", "S 0.0000 1.8204 10.8066"], "static_permittivity_in_r2SCAN_xx_yy_zz": [13.4, 13.4, 5.8], "supercells": {"small": {"atoms": 72, "nearest_image_Å": 10.9}, "main": {"atoms": 120, "nearest_image_Å": 12.6, "matrix": [[0, -4, 0], [1, 0, 1], [-5, -3, 0]], "k_point": [0.23, 0.27, 0.25]}, "large": {"atoms": 240, "nearest_image_Å": 17.6}}}, "notes_on_the_results": {"notes_with_values_in_HSE06_unless_they_name_another_method": ["Nb_W(0) has a state whose carrier is too diffuse for this cell (35% of it is on the far half of the atoms), which isn't counted. As the cell gives it, it would be stable by up to 0.05 eV, so a level near that band may be missing."]}, "run_times": ["search of many r²SCAN relaxations, four at a time, in the small cell, 12 runs (71 to 72 atoms): 679 to 1,451 s each on 16 vCPUs (AMD EPYC).", "r²SCAN relaxation, in the main cell, 15 runs: 46 to 140 s each on 8 vCPUs (AMD EPYC).", "HSE06 band edges, in the primitive cell (6 atoms): 13 s on 32 vCPUs (AMD EPYC).", "r²SCAN band edges, in the primitive cell, 2 runs (6 atoms): 6 to 11 s each on 32 vCPUs (AMD EPYC).", "HSE06 relaxation, in the main cell, 4 runs: 6 to 11 s each on one H100.", "r²SCAN relaxation, in the large cell, 3 runs: 4 to 8 s each on one H100."]}